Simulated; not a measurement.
{"material": "amorphous As₂₉S₇₁", "family": "selector and phase-change alloys", "design": {"base": "S", "second": "As", "second_percent": 29, "third": null, "third_percent": 0, "fourth": null, "fourth_percent": 0}, "nominal_atomic_percent": {"As": 29.0, "S": 71.0}, "method": "One cell of this glass, which learned potentials quenched from the melt and DFT then relaxed. One cell's values scatter about the glass's. The melts were cooled under a load, which was chosen to bring six trial glasses near their measured densities. So fast a quench leaves more disorder than a real glass has, and the composition may really crystallise or unmix. VASP then calculated the cells in r²SCAN+rVV10 at one k-point, without spin. A cell counts as relaxed if no force is over 0.15 eV/Å. A learned potential proposes how the ions follow a strain or a field, and directions in which it slides are pinned. That can leave one cell's modulus a fifth too high. The moduli are Voigt's averages, an upper bound. Neighbours are counted within 0.4 Å of the sum of their covalent radii but not across four-membered rings, and their means are over the atoms. The mean bond length averages each kind of bond's median. The formation energy is from the elements' crystals and molecules, whose runs had their own cutoff and k-meshes, with no correction. The electrons' responses are plain r²SCAN's. The spectrum is of independent electrons on a finer mesh, with the empty bands raised by HSE06's shift. Tauc's line is fitted where α is 100,000 to 400,000 per cm. The index is at 1550 nm, from that spectrum alone. The index leaves out the defects' absorption, below the Tauc gap or under 0.25 eV in r²SCAN. A nearly gapless cell's index can be a fifth from the others'.", "check_against_measurements": {"summary": "Against measurements on chalcogenide films and glasses, this method's mean error, and its root-mean-square error in a change, were: density 3% low and 4% (32 cases, and 1 with no value); Young's modulus 14% low and 20% (32 cases); index 7% high and 11% (18 cases); dielectric constant κ 4% high and 24% (8 cases, and 2 with no value); Tauc gap 22% low and 29% (27 cases). Over amorphous materials of all sorts, they were 1% high and 2% for 50 bond lengths, and 1% high and 13% for 53 coordination numbers. Between like materials the Tauc gap did no better than predicting no change. There were too few cases to judge dielectric constant κ. No formation energy or thermal conductivity was compared.", "properties": {"density": {"bar": "met", "least_change_taken_as_resolved": "10%"}, "Young's modulus": {"bar": "missed, with an error in a change of 20%, against a bar of 13% and 44% for predicting no change", "least_change_taken_as_resolved": "22%"}, "refractive index": {"bar": "missed, with an error in a change of 11%, against a bar of 3.5% and 22% for predicting no change", "least_change_taken_as_resolved": "13%"}, "mean bond length": {"bar": "missed, with an error in a change of 2.7% among films, against a bar of 2% and 22% for predicting no change", "least_change_taken_as_resolved": "4%"}, "mean coordination number": {"bar": "missed, with an error in a change of 13% (15% among films), against a bar of 10% and 69% for predicting no change", "least_change_taken_as_resolved": "17%"}}, "failed": {"Tauc gap, between like materials": "an error in a change of 29%, against a bar of 9% and 24% for predicting no change"}}, "atoms_in_the_cell": {"As": 28, "S": 69}, "density_g_per_cm3": 2.795, "youngs_modulus_gpa": 13.451, "mean_coordination": 2.309, "mean_bond_length_angstrom": 2.229, "formation_energy_ev_per_atom": -0.013, "bulk_modulus_gpa": 11.612, "shear_modulus_gpa": 5.146, "failures": [], "structure_from_the_learned_potential": {"cubic_cell_side_angstrom": 13.514, "positions_angstrom": {"As": [[1.546, 7.13, 6.17], [13.498, 0.715, 2.48], [4.396, 2.361, 2.241], [0.462, 0.592, 7.345], [7.427, 10.896, 9.352], [4.248, 10.62, 11.323], [5.164, 9.114, 3.981], [1.726, 9.839, 9.933], [9.24, 8.07, 10.948], [12.686, 3.59, 5.736], [4.532, 2.801, 8.392], [8.622, 8.747, 0.562], [2.485, 4.203, 11.112], [13.05, 10.185, 12.493], [12.257, 3.07, 12.253], [4.069, 0.447, 12.764], [9.471, 1.568, 0.389], [11.923, 8.33, 5.124], [12.247, 2.636, 9.117], [11.972, 4.786, 2.352], [5.325, 5.938, 11.882], [9.286, 6.655, 3.311], [0.765, 8.787, 1.62], [9.666, 11.963, 0.025], [7.238, 0.948, 9.675], [6.138, 11.171, 6.055], [9.786, 8.333, 7.647], [7.16, 4.079, 5.243]], "S": [[5.804, 5.861, 4.745], [8.44, 12.825, 8.684], [10.845, 8.324, 3.15], [7.391, 3.405, 3.059], [12.584, 11.364, 3.893], [2.929, 8.583, 3.961], [0.892, 2.611, 8.282], [2.166, 10.762, 6.494], [5.351, 9.056, 6.238], [1.337, 2.406, 3.406], [1.614, 9.943, 13.407], [2.472, 11.883, 10.665], [8.058, 2.518, 8.207], [6.629, 3.926, 8.518], [7.562, 7.647, 2.217], [8.224, 10.361, 5.421], [5.174, 7.777, 13.216], [5.423, 2.591, 5.334], [9.975, 5.47, 1.516], [0.739, 0.005, 0.393], [12.155, 2.917, 1.059], [6.052, 11.938, 10.821], [10.482, 13.405, 1.565], [0.744, 10.357, 7.921], [13.491, 7.034, 0.357], [6.736, 8.922, 12.621], [4.225, 12.617, 1.026], [3.417, 5.248, 12.905], [7.312, 7.625, 9.69], [5.181, 11.381, 4.019], [4.268, 2.898, 10.68], [5.211, 2.141, 0.207], [8.307, 10.777, 1.419], [11.815, 0.546, 8.835], [4.497, 5.731, 6.335], [3.027, 5.718, 9.472], [3.276, 12.356, 7.152], [7.849, 1.459, 3.45], [0.182, 6.238, 7.837], [9.401, 4.574, 10.818], [9.241, 10.35, 10.642], [2.706, 7.603, 2.166], [8.006, 6.94, 7.888], [7.927, 3.705, 11.984], [2.671, 0.538, 6.207], [0.828, 12.336, 3.535], [11.047, 3.665, 4.125], [1.28, 6.795, 9.452], [0.04, 6.834, 4.514], [5.344, 0.744, 8.407], [10.246, 13.036, 5.541], [1.888, 1.27, 12.838], [12.892, 1.337, 5.481], [3.886, 9.252, 9.528], [8.019, 0.078, 13.045], [3.57, 0.247, 2.585], [11.14, 3.69, 7.377], [10.686, 6.823, 6.268], [11.943, 10.396, 0.813], [2.66, 5.173, 5.652], [11.845, 11.746, 5.802], [9.007, 11.923, 4.357], [11.017, 5.019, 11.961], [10.835, 7.529, 9.477], [12.781, 7.914, 12.138], [2.328, 3.408, 1.957], [7.078, 5.144, 13.152], [10.704, 1.507, 11.945], [6.588, 0.955, 5.172]]}}, "structure_relaxed_by_dft": {"cubic_cell_side_angstrom": 13.681, "positions_angstrom": {"As": [[1.734, 7.088, 6.134], [13.541, 0.722, 2.656], [4.208, 2.583, 2.362], [0.67, 0.955, 7.805], [7.173, 10.963, 9.447], [4.255, 10.979, 11.708], [5.216, 9.171, 3.858], [1.701, 10.057, 10.337], [9.018, 7.908, 10.743], [12.778, 3.516, 6.075], [4.787, 3.01, 8.553], [8.783, 8.953, 0.283], [2.603, 4.378, 11.156], [13.157, 10.252, 12.64], [12.348, 3.913, 13.01], [3.883, 0.539, 13.087], [9.723, 1.492, 13.562], [12.297, 8.237, 5.228], [13.138, 3.24, 9.506], [11.737, 4.758, 2.966], [5.275, 6.192, 12.304], [9.279, 7.294, 3.606], [0.781, 8.769, 1.7], [10.248, 11.982, 13.33], [7.265, 0.833, 9.585], [6.291, 11.25, 5.908], [9.857, 8.089, 7.469], [7.373, 4.11, 4.522]], "S": [[5.681, 5.653, 3.952], [8.283, 12.758, 8.582], [11.129, 8.577, 3.292], [7.963, 2.833, 2.68], [12.868, 11.413, 3.89], [3.003, 8.577, 3.915], [1.351, 3.046, 8.141], [2.424, 10.444, 6.96], [5.524, 9.103, 6.117], [1.153, 2.471, 3.585], [1.495, 10.015, 13.667], [2.411, 12.137, 10.954], [8.217, 2.342, 8.179], [6.989, 3.793, 8.87], [7.787, 8.154, 2.132], [8.333, 10.437, 5.164], [5.206, 8.083, 13.569], [5.958, 2.589, 5.441], [9.702, 5.474, 2.28], [0.485, 0.24, 0.43], [11.871, 3.089, 1.434], [6.074, 12.176, 11.018], [10.731, 13.594, 1.156], [0.827, 10.501, 8.189], [13.106, 7.252, 0.529], [6.767, 9.008, 12.655], [4.06, 12.946, 1.216], [3.251, 5.456, 13.043], [7.259, 7.484, 9.23], [5.16, 11.461, 3.963], [4.497, 3.18, 10.849], [4.996, 2.292, 0.304], [8.573, 11.093, 0.886], [13.116, 0.953, 9.772], [4.816, 5.802, 5.826], [3.247, 5.863, 9.537], [3.422, 12.229, 7.385], [6.953, 1.055, 2.957], [0.4, 6.285, 7.866], [9.153, 4.587, 11.387], [9.058, 10.229, 10.505], [2.728, 7.609, 2.116], [8.167, 6.602, 7.64], [7.674, 3.782, 12.602], [2.399, 13.663, 6.484], [0.871, 12.526, 3.569], [11.044, 3.317, 4.616], [1.564, 7.008, 9.385], [0.192, 6.737, 4.498], [5.238, 0.867, 8.399], [10.437, 13.008, 5.48], [1.741, 1.454, 13.139], [13.001, 1.226, 6.05], [3.864, 9.419, 10.067], [8.618, 0.098, 12.358], [3.404, 0.458, 2.743], [11.518, 3.629, 7.978], [11.015, 6.636, 6.179], [11.927, 10.523, 0.752], [2.884, 5.136, 5.705], [12.047, 11.724, 5.754], [9.21, 12.005, 4.19], [10.596, 5.424, 12.527], [10.768, 7.432, 9.458], [13.069, 7.959, 12.308], [2.065, 3.549, 2.143], [6.848, 5.282, 0.019], [11.532, 2.106, 12.017], [7.078, 0.925, 5.011]]}}, "run_times": ["melt and quench on a learned NEP in LAMMPS, and an anneal on PET-MAD-S 1.6, 6 runs (97 to 103 atoms): 1,153 to 1,318 s each on 4 vCPUs (AMD EPYC).", "r²SCAN+rVV10 relaxation in VASP, 6 runs (97 to 103 atoms): 674 to 6,137 s each on 16 vCPUs (AMD EPYC, Intel Xeon).", "r²SCAN response to a field in VASP, 3 runs (97 to 103 atoms): 1,452 to 2,047 s each on 16 vCPUs (AMD EPYC).", "r²SCAN+rVV10 force constants in VASP, 2 runs (97 to 103 atoms): 491 to 764 s each on 16 vCPUs (AMD EPYC).", "r²SCAN+rVV10 elastic constants in VASP, 5 runs (97 to 103 atoms): 737 to 6,414 s each on 16 vCPUs (AMD EPYC, Intel Xeon).", "HSE06 levels in VASP, 4 runs (97 to 103 atoms): 135 to 244 s each on 16 vCPUs (AMD EPYC).", "r²SCAN optical spectrum in VASP, 4 runs (97 to 103 atoms): 376 to 727 s each on 16 vCPUs (AMD EPYC, Intel Xeon).", "r²SCAN response to a field in VASP, with no result: 79 s on 16 vCPUs (AMD EPYC).", "r²SCAN+rVV10 force constants in VASP, with no result: 205 s on 16 vCPUs (AMD EPYC).", "r²SCAN+rVV10 elastic constants in VASP, with no result: 618 s on 16 vCPUs (AMD EPYC)."]}